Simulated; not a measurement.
{"formula": "Na2La2PtO6", "space_group": "C2", "property": "orbital make-up of the electronic states", "method": {"name": "r²SCAN, with Löwdin's projections of the states", "program": "our DFT code", "known_error": "In our tests on 61 crystals, our DFT code and VASP agreed within 0.05 eV on a centre and 1 point on a share nine times in ten, but another choice of orbitals often changes a share by 10 to 60% of itself, and typically moves a centre by 0.1 eV, or by 0.3 for an early metal's d and 0.7 for a metal's p."}, "notes": ["Our DFT code projects the states on free atoms' orbitals, made orthogonal by Löwdin's method, and our own script averages over energy, so counts and shares are approximate.", "A shell's centre is the mean energy of the middle 80% of its filled states, over all its element's atoms, and its marks are the means around their 10% and 90% points. Its count includes its share of the bonds, so a formally empty shell has one too.", "What a shell has below the lowest energy that is counted, as in the 2s bands of N, O and F, is left out, so its count can be short.", "Energies are from the valence-band top, and states are counted down to −12 eV. A shell may have gaps between its marks, so its centre is a mean and needn't be a level. Weight in a distant band can pull a mark far out, and the centre too.", "The shares of the highest filled and the lowest empty state are means over any states that are degenerate with them. Those within 0.3 eV can differ, since a flatter band nearby can outweigh that state.", "The rest of the states lies in shells that aren't named, such as most elements' outer s, or in no orbital, as between the atoms. Most metals' empty p shells aren't projected on, so their neighbours' counts and shares take in part of that weight.", "The d shell of La is wide enough to take in part of the neighbours' states, so its weight in the filled states can be too high.", "The f shell of La is empty in the free atom, so its count is mixed in from other states, and its weight in the filled states depends much on the projection.", "r²SCAN puts the empty f levels of La too low, so their share of the lowest empty states can be too high.", "These states are calculated without spin–orbit coupling, which would split Pt 5d.", "The remaining notes are on the crystal's structure and ground state.", "In our tests on compounds of Rh, Ir, Pd, Pt or Au with oxygen or a halogen, the gap in r²SCAN was typically 30 to 50% narrower than HSE06's, which may itself be too wide."], "values": {"filled_shells": {"La 5d": {"electrons_per_atom": 1.2, "centre_eV": -3.19, "lower_mark_eV": -5.4, "upper_mark_eV": -1.2}, "La 4f": {"electrons_per_atom": 0.2, "centre_eV": -2.11, "lower_mark_eV": -4.5, "upper_mark_eV": -0.5}, "Pt 5d": {"electrons_per_atom": 7.6, "centre_eV": -3.78, "lower_mark_eV": -5.6, "upper_mark_eV": -0.3}, "O 2p": {"electrons_per_atom": 4.9, "centre_eV": -2.63, "lower_mark_eV": -5.3, "upper_mark_eV": -0.8}}, "shares_within_0.3_eV_of_the_valence_band_top_percent": {"O 2p": 58, "Pt 5d": 36, "La 5d": 2, "La 4f": 2, "the rest": 3}, "shares_within_0.3_eV_of_the_conduction_band_bottom_percent": {"Pt 5d": 42, "O 2p": 34, "La 5d": 12, "La 4f": 4, "the rest": 9}, "shares_of_the_highest_filled_state_percent": {"O 2p": 60, "Pt 5d": 36, "La 4f": 1, "La 5d": 1, "the rest": 2}, "shares_of_the_lowest_empty_state_percent": {"Pt 5d": 44, "O 2p": 31, "La 5d": 13, "La 4f": 3, "the rest": 9}}, "structure": {"cell": {"a": 9.47, "b": 9.377, "c": 6.69, "beta": 91.67}, "sites": [["Na", "2a", 0, 0, 0], ["Na", "2b", 0, 0.4886, 0.5], ["Na", "4c", 0.1751, 0.1706, 0.6457], ["La", "2a", 0, 0.6337, 0], ["La", "2b", 0, 0.8647, 0.5], ["La", "4c", 0.1763, 0.3067, 0.1513], ["Pt", "4c", 0.2462, 0.489, 0.7456], ["O", "4c", 0.0618, 0.3865, 0.8119], ["O", "4c", 0.0731, 0.0939, 0.3088], ["O", "4c", 0.1238, 0.6665, 0.6827], ["O", "4c", 0.1315, 0.8202, 0.1726], ["O", "4c", 0.2391, 0.425, 0.453], ["O", "4c", 0.2446, 0.056, 0.9672]], "relaxed_in": "r²SCAN", "starting_structure": "a calculated one from the Materials Project"}, "ground_state": {"method": "r²SCAN", "program": "our DFT code", "energy_above_hull_meV_per_atom": 2, "magnetic_order": "none"}, "run_times": {"this_property": ["Our DFT code, r²SCAN single point with density of states (22 atoms, 4×4×4 k-mesh, 9×9×9 k-mesh for the density of states): 1.8 min on 16 vCPUs (Intel Xeon)."]}}